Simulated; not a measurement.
{"case": "Li as an interstitial at the interface of Si₀.₅Ge₀.₅ on Si(110)", "method": "The results below are calculated by density functional theory, and not measured. Each follows the name of its functional. The learned potential PET-MAD relaxed 162 starting structures. From its lowest, the roomiest holes and displacements of the best, r²SCAN in our DFT code (PAW, 500 eV, Gaussian smearing of 0.1 eV) relaxed 29 to 0.02 eV/Å on a shifted 3×3 k-mesh, and gave the listed sites' values on 7×7. The cell keeps the clean superlattice's size. HSE06, also in our DFT code, ran on the whole cell at r²SCAN's structures. Its value is its difference from r²SCAN on 2×2, added to r²SCAN's. Taking that on 2×2 with another shift instead moves the energies and shifts that are given by up to 0.01 eV. Band edges are the bulk crystal's in the same functional, placed in the cell by the potential at its atoms. For the lower density, only each region's lowest site, and any undistorted rival of a distorted one, were relaxed again by r²SCAN in a wider cell, with spin where they had it and values on 3×4. The meshes leave a change of under about 0.03 eV between the densities unresolved. A site has spin only where a moment is given. Nothing has spin–orbit coupling.", "check_against_measurements": "Eight partition energies, of B, P and As between Si or Ge and SiGe and of Be and Zn at junctions on GaAs and InP, were compared with values worked out from measured concentrations, after scaling to the measured alloy where that differed. r²SCAN had the preferred side right in all eight and missed them by 0.05 eV (root mean square), and HSE06 by 0.07 eV, against 0.12 eV for guessing no preference. Arsenic was tested only against Ge, and the values on Si are means over two ordered alloys, of which that with 25% Ge gave P no preference. No measurement tested the segregation energies to the interface itself, the shifts, the offsets, any interstitial, any other dopant or host, or any other sort of junction.", "numerical_checks": "In 13 cases at such junctions, r²SCAN single points in VASP came within 0.02 eV of our DFT code's for one segregation energy each and any shift, and a finer k-mesh moved those by up to 0.02 eV. A longer search found no lower site for that energy. In eight more, with Li, Na, Cu, Br, Tl, Pb, Sc and Cd, r²SCAN in VASP came within 0.03 eV.", "limits": "This is one ordered interface at 0 K, with one dopant atom in each cell. It has no steps, dislocations, vacancies, clusters or second phases, which can dominate a real sample, and nothing tests whether so much of the dopant would dissolve.", "interface": "Calculated figures here are r²SCAN's, unless another method is named. The cell is a coherent (110) superlattice of 27 Å of Si and 28 Å of Si₀.₅Ge₀.₅, in the diamond structure, at r²SCAN's lattice constant of Si (a = 5.444 Å). The Si₀.₅Ge₀.₅ is compressed by 1.9% in the plane. The Si₀.₅Ge₀.₅ is an ordered stand-in for the random alloy, in which every atom has two Ge and two Si neighbours. The atoms and the period were relaxed in r²SCAN from the ideal lattice's sites. No intermixed or stepped interface was tried, and there are no dislocations.", "definitions": "The segregation energy is that of the cell with Li on the lowest site found at the interface, less that with it on the lowest found in one side's interior, both as an interstitial. It is negative where the dopant prefers the interface, which reaches from about 3.9 Å under the boundary to 3.9 Å over it. The boundary is the height at which Si, below, meets Si₀.₅Ge₀.₅. The energies in sites count from that lowest site at the interface. Every cell is neutral and has one dopant, so in an interior too the dopants form a sheet. Its carriers can pass to the other side, 1 to 2 nm away, so that reference isn't a bulk crystal's at a set Fermi level. The shift is the rise that the dopant gives to the bands of Si₀.₅Ge₀.₅ against those of Si, from the electrostatic potential at each side's deep atoms, followed along its slope to the boundary. Only one of the cell's two interfaces is doped. An offset is the edge of Si₀.₅Ge₀.₅ less that of Si. Li was also tried in place of Ge or Si, with DFT only where the potential put that near the lowest. Sites that replace different atoms are compared at the chemical potentials that the crystals Si and SiGe set.", "warnings": ["The alloy is one ordered arrangement. In r²SCAN two such alloys on Si departed from a steady trend with Ge by about 0.1 eV in the conduction offset and 0.06 eV in donors' energies, so smaller values needn't have a random alloy's sign."], "dopant_density_in_1e14_per_cm2": 1.19, "segregation_energy_eV": {"from the interior of Si": {"r2SCAN": -0.08, "HSE06": -0.09}, "from the interior of Si₀.₅Ge₀.₅": {"r2SCAN": 0.01, "HSE06": 0.01}}, "band_offset_shift_eV": {"r2SCAN": null, "HSE06": null}, "lowest_site_at_the_interface": {"relaxed_in": "r2SCAN", "place": "the interface", "sort": "as an interstitial", "height_over_the_boundary_A": 2.9, "neighbours": "6 Ge at 2.46 to 2.80 Å and 4 Si at 2.47 to 2.80 Å"}, "partition_energy_eV": {"inside Si₀.₅Ge₀.₅ less inside Si": {"r2SCAN": -0.09, "HSE06": -0.1}}, "band_offsets_eV": {"r2SCAN": {"clean": {"valence": 0.4, "conduction": -0.02}}, "HSE06": {"clean": {"valence": 0.43, "conduction": -0.05}}}, "at_a_lower_density_in_r2SCAN": {"dopant_density_in_1e14_per_cm2": 0.6, "segregation_energy_eV": {"from the interior of Si": -0.12, "from the interior of Si₀.₅Ge₀.₅": 0.02}, "band_offset_shift_eV": null, "neighbours_at_the_interface": "6 Ge at 2.46 to 2.81 Å and 4 Si at 2.47 to 2.80 Å"}, "sites": [{"relaxed_in": "r2SCAN", "place": "the interior of Si", "sort": "as an interstitial", "height_over_the_boundary_A": -14.4, "neighbours": "10 Si at 2.44 to 2.75 Å", "counts_as_the_interface": false, "energy_eV": {"r2SCAN": 0.08, "HSE06": 0.09}}, {"relaxed_in": "r2SCAN", "place": "the interface", "sort": "as an interstitial", "height_over_the_boundary_A": -0.9, "neighbours": "2 Ge at 2.45 to 2.75 Å and 8 Si at 2.45 to 2.78 Å", "counts_as_the_interface": true, "energy_eV": {"r2SCAN": 0.08}, "band_offset_shift_eV": {"r2SCAN": null}}, {"relaxed_in": "r2SCAN", "place": "the interface", "sort": "as an interstitial", "height_over_the_boundary_A": 1.0, "neighbours": "5 Ge at 2.46 to 2.78 Å and 5 Si at 2.47 to 2.81 Å", "counts_as_the_interface": true, "energy_eV": {"r2SCAN": 0.01, "HSE06": 0.01}, "band_offset_shift_eV": {"r2SCAN": null, "HSE06": null}}, {"relaxed_in": "r2SCAN", "place": "the interface", "sort": "as an interstitial", "height_over_the_boundary_A": 2.9, "neighbours": "6 Ge at 2.46 to 2.80 Å and 4 Si at 2.47 to 2.80 Å", "counts_as_the_interface": true, "energy_eV": {"r2SCAN": 0.0, "HSE06": 0.0}, "band_offset_shift_eV": {"r2SCAN": null, "HSE06": null}}, {"relaxed_in": "r2SCAN", "place": "the interface", "sort": "as an interstitial", "height_over_the_boundary_A": 3.0, "neighbours": "4 Ge at 2.44 to 2.78 Å and 6 Si at 2.46 to 2.81 Å", "counts_as_the_interface": true, "energy_eV": {"r2SCAN": 0.08}, "band_offset_shift_eV": {"r2SCAN": null}}, {"relaxed_in": "r2SCAN", "place": "the interior of Si₀.₅Ge₀.₅", "sort": "as an interstitial", "height_over_the_boundary_A": 12.9, "neighbours": "4 Ge at 2.44 to 2.79 Å and 6 Si at 2.45 to 2.79 Å", "counts_as_the_interface": false, "energy_eV": {"r2SCAN": 0.09}}, {"relaxed_in": "r2SCAN", "place": "the interior of Si₀.₅Ge₀.₅", "sort": "as an interstitial", "height_over_the_boundary_A": 14.8, "neighbours": "6 Ge at 2.46 to 2.80 Å and 4 Si at 2.48 to 2.79 Å", "counts_as_the_interface": false, "energy_eV": {"r2SCAN": -0.01, "HSE06": -0.01}}], "change_in_an_electrons_potential_energy": {"about": "In r²SCAN, with the dopant on that lowest site: the median over the other atoms in slices of 4 Å, against the deep atoms of Si.", "height_over_the_boundary_A": [-25, -21, -17, -13, -10, -6, -2, 2, 6, 10, 14, 18, 22, 26], "eV": [0.02, 0.02, 0.02, 0.01, -0.03, -0.09, -0.22, -0.43, -0.33, -0.18, -0.09, -0.04, -0.01, 0.0]}, "why_null": ["For r²SCAN's shift, HSE06's shift, the lower density's shift and a shift in sites: the doped cell has a partly filled band or bent bands, so that the shift depends on where it's read."], "structures": {"about": "Cartesian positions in Å, both relaxed in r²SCAN. The doped one has the lowest site at the interface, and began from PET-MAD's relaxed structure. Atoms count from 1.", "cell": [[9.4299, 0.0, 0.0], [3.1433, 8.8906, 0.0], [0.0, 0.0, 54.6687]], "boundary_z": 26.69, "clean": ["Si -0.005 0.027 0.717", "Si 6.281 4.472 0.716", "Si 7.075 6.684 0.699", "Si 0.789 2.239 0.699", "Si 7.074 -0.026 0.715", "Si 3.931 4.419 0.716", "Si 3.139 2.206 0.699", "Si 9.425 6.651 0.699", "Si 3.927 7.781 2.624", "Si 7.071 3.336 2.623", "Si 6.283 7.784 2.625", "Si 9.427 3.339 2.625", "Si 6.286 1.110 2.623", "Si 3.143 5.555 2.623", "Si 3.930 1.107 2.626", "Si 10.217 5.553 2.626", "Si 3.141 2.226 4.546", "Si 9.428 6.671 4.546", "Si 7.071 6.665 4.545", "Si 0.784 2.220 4.545", "Si 7.072 0.003 4.551", "Si 3.928 4.448 4.551", "Si -0.001 -0.003 4.551", "Si 6.285 4.442 4.551", "Si 3.927 1.112 6.471", "Si 10.214 5.557 6.471", "Si 6.286 7.778 6.470", "Si 9.429 3.333 6.471", "Si 3.928 7.778 6.476", "Si 7.072 3.333 6.476", "Si 6.284 1.112 6.475", "Si 3.141 5.557 6.475", "Si -0.002 0.000 8.399", "Si 6.285 4.446 8.399", "Si 7.071 6.668 8.397", "Si 0.784 2.223 8.398", "Si 7.070 -0.001 8.399", "Si 3.927 4.445 8.399", "Si 3.141 2.222 8.397", "Si 9.428 6.667 8.398", "Si 3.927 7.779 10.324", "Si 7.070 3.335 10.324", "Si 6.284 7.779 10.323", "Si 9.428 3.334 10.323", "Si 6.285 1.111 10.324", "Si 3.142 5.556 10.324", "Si 3.927 1.111 10.323", "Si 10.214 5.556 10.323", "Si 3.141 2.222 12.249", "Si 9.427 6.668 12.248", "Si 7.070 6.668 12.249", "Si 0.783 2.223 12.249", "Si 7.070 0.000 12.249", "Si 3.926 4.445 12.250", "Si -0.002 0.000 12.249", "Si 6.284 4.445 12.250", "Si 3.927 1.112 14.175", "Si 10.213 5.557 14.175", "Si 6.284 7.780 14.175", "Si 9.428 3.334 14.175", "Si 3.927 7.779 14.174", "Si 7.070 3.334 14.174", "Si 6.285 1.111 14.174", "Si 3.141 5.557 14.175", "Si -0.002 0.000 16.099", "Si 6.284 4.445 16.099", "Si 7.070 6.668 16.100", "Si 0.784 2.223 16.100", "Si 7.071 0.000 16.099", "Si 3.927 4.446 16.100", "Si 3.141 2.223 16.100", "Si 9.428 6.668 16.100", "Si 3.928 7.780 18.024", "Si 7.071 3.335 18.024", "Si 6.285 7.779 18.025", "Si 9.429 3.334 18.026", "Si 6.284 1.112 18.024", "Si 3.141 5.557 18.025", "Si 3.927 1.112 18.025", "Si 10.214 5.557 18.026", "Si 3.142 2.222 19.952", "Si 9.428 6.667 19.952", "Si 7.070 6.670 19.952", "Si 0.784 2.225 19.953", "Si 7.071 -0.001 19.948", "Si 3.928 4.444 19.948", "Si -0.002 0.002 19.948", "Si 6.285 4.447 19.947", "Si 3.931 1.111 21.878", "Si 10.218 5.557 21.878", "Si 6.282 7.781 21.878", "Si 9.425 3.336 21.878", "Si 3.924 7.781 21.872", "Si 7.068 3.335 21.872", "Si 6.287 1.111 21.872", "Si 3.145 5.556 21.871", "Si -0.001 0.000 23.800", "Si 6.286 4.444 23.800", "Si 7.075 6.664 23.797", "Si 0.789 2.219 23.797", "Si 7.069 0.002 23.800", "Si 3.926 4.448 23.799", "Si 3.139 2.228 23.797", "Si 9.426 6.672 23.798", "Si 3.951 7.768 25.707", "Si 7.095 3.322 25.707", "Si 6.302 7.777 25.722", "Si 9.446 3.332 25.723", "Si 6.261 1.124 25.707", "Si 3.118 5.570 25.707", "Si 3.910 1.114 25.724", "Si 10.197 5.559 25.725", "Si 3.135 2.179 27.680", "Si 9.421 6.624 27.680", "Si 7.078 6.714 27.679", "Si 0.792 2.268 27.680", "Ge 7.046 -0.019 27.652", "Ge 3.903 4.426 27.652", "Ge 0.027 0.020 27.653", "Ge 6.314 4.465 27.653", "Si 3.910 1.106 29.634", "Si 10.197 5.550 29.634", "Si 6.304 7.786 29.634", "Si 9.448 3.340 29.634", "Ge 3.934 7.807 29.676", "Ge 7.077 3.361 29.676", "Ge 6.281 1.085 29.675", "Ge 3.138 5.530 29.675", "Si -0.010 -0.020 31.660", "Si 6.276 4.426 31.659", "Ge 7.048 6.665 31.608", "Ge 0.762 2.220 31.610", "Si 7.082 0.020 31.659", "Si 3.939 4.466 31.659", "Ge 3.168 2.227 31.609", "Ge 9.454 6.671 31.609", "Si 3.911 7.775 33.597", "Si 7.055 3.330 33.596", "Ge 6.280 7.756 33.635", "Ge 9.424 3.311 33.637", "Si 6.305 1.117 33.596", "Si 3.161 5.562 33.596", "Ge 3.936 1.135 33.636", "Ge 10.222 5.581 33.636", "Si 3.133 2.206 35.616", "Si 9.420 6.652 35.617", "Si 7.083 6.686 35.616", "Si 0.796 2.240 35.617", "Ge 7.048 0.000 35.573", "Ge 3.906 4.445 35.572", "Ge 0.024 0.000 35.573", "Ge 6.311 4.446 35.573", "Si 3.911 1.108 37.553", "Si 10.198 5.553 37.553", "Si 6.305 7.785 37.554", "Si 9.449 3.340 37.554", "Ge 3.936 7.802 37.600", "Ge 7.080 3.358 37.599", "Ge 6.280 1.089 37.600", "Ge 3.137 5.533 37.599", "Si -0.010 -0.015 39.578", "Si 6.277 4.431 39.577", "Ge 7.048 6.670 39.532", "Ge 0.762 2.225 39.533", "Si 7.083 0.016 39.578", "Si 3.940 4.462 39.578", "Ge 3.167 2.223 39.532", "Ge 9.453 6.668 39.531", "Si 3.911 7.776 41.514", "Si 7.054 3.331 41.514", "Ge 6.280 7.758 41.561", "Ge 9.423 3.313 41.561", "Si 6.305 1.116 41.515", "Si 3.162 5.562 41.514", "Ge 3.937 1.135 41.560", "Ge 10.223 5.581 41.559", "Si 3.133 2.208 43.538", "Si 9.419 6.652 43.538", "Si 7.083 6.684 43.539", "Si 0.796 2.239 43.538", "Ge 7.048 0.001 43.494", "Ge 3.905 4.447 43.493", "Ge 0.024 0.000 43.492", "Ge 6.310 4.445 43.492", "Si 3.909 1.107 45.475", "Si 10.197 5.552 45.475", "Si 6.306 7.783 45.476", "Si 9.450 3.338 45.477", "Ge 3.938 7.803 45.519", "Ge 7.081 3.358 45.519", "Ge 6.278 1.091 45.519", "Ge 3.135 5.535 45.519", "Si -0.011 -0.015 47.496", "Si 6.276 4.430 47.496", "Ge 7.049 6.669 47.456", "Ge 0.761 2.224 47.457", "Si 7.082 0.015 47.495", "Si 3.939 4.460 47.495", "Ge 3.167 2.221 47.456", "Ge 9.455 6.666 47.455", "Si 3.907 7.776 49.432", "Si 7.051 3.331 49.432", "Ge 6.276 7.758 49.482", "Ge 9.419 3.314 49.483", "Si 6.309 1.114 49.433", "Si 3.166 5.559 49.433", "Ge 3.941 1.134 49.483", "Ge 10.228 5.580 49.483", "Si 3.131 2.207 51.458", "Si 9.417 6.652 51.458", "Si 7.083 6.683 51.457", "Si 0.797 2.238 51.458", "Ge 7.046 0.003 51.416", "Ge 3.902 4.449 51.417", "Ge 0.027 -0.004 51.415", "Ge 6.313 4.441 51.415", "Si 3.885 1.119 53.412", "Si 10.172 5.564 53.412", "Si 6.331 7.771 53.412", "Si 9.474 3.326 53.412", "Ge 3.956 7.799 53.439", "Ge 7.099 3.354 53.439", "Ge 6.260 1.093 53.438", "Ge 3.116 5.539 53.439"], "doped": ["Si -0.006 0.018 0.701", "Si 6.281 4.463 0.701", "Si 7.074 6.676 0.684", "Si 0.788 2.231 0.684", "Si 7.074 -0.035 0.701", "Si 3.931 4.410 0.701", "Si 3.137 2.198 0.685", "Si 9.424 6.643 0.685", "Si 3.927 7.772 2.607", "Si 7.070 3.327 2.607", "Si 6.282 7.775 2.609", "Si 9.425 3.330 2.609", "Si 6.285 1.101 2.607", "Si 3.142 5.547 2.607", "Si 3.930 1.098 2.609", "Si 10.216 5.544 2.609", "Si 3.141 2.218 4.527", "Si 9.428 6.663 4.527", "Si 7.071 6.656 4.527", "Si 0.784 2.211 4.527", "Si 7.071 -0.006 4.532", "Si 3.928 4.439 4.532", "Si -0.002 -0.011 4.532", "Si 6.284 4.434 4.532", "Si 3.927 1.103 6.450", "Si 10.214 5.548 6.450", "Si 6.286 7.771 6.450", "Si 9.429 3.325 6.450", "Si 3.929 7.770 6.455", "Si 7.072 3.325 6.455", "Si 6.284 1.104 6.455", "Si 3.141 5.549 6.455", "Si -0.001 -0.008 8.376", "Si 6.286 4.438 8.376", "Si 7.072 6.660 8.374", "Si 0.785 2.214 8.374", "Si 7.072 -0.010 8.376", "Si 3.928 4.436 8.376", "Si 3.142 2.214 8.374", "Si 9.429 6.659 8.374", "Si 3.929 7.770 10.298", "Si 7.072 3.325 10.298", "Si 6.286 7.771 10.298", "Si 9.429 3.326 10.297", "Si 6.286 1.103 10.298", "Si 3.142 5.548 10.298", "Si 3.929 1.102 10.297", "Si 10.215 5.547 10.297", "Si 3.143 2.214 12.220", "Si 9.429 6.660 12.220", "Si 7.072 6.659 12.220", "Si 0.786 2.213 12.220", "Si 7.072 -0.009 12.221", "Si 3.929 4.436 12.221", "Si -0.001 -0.008 12.221", "Si 6.286 4.437 12.220", "Si 3.929 1.102 14.143", "Si 10.215 5.547 14.143", "Si 6.286 7.771 14.143", "Si 9.429 3.325 14.143", "Si 3.929 7.770 14.143", "Si 7.072 3.325 14.142", "Si 6.286 1.103 14.143", "Si 3.142 5.548 14.143", "Si -0.001 -0.008 16.065", "Si 6.285 4.437 16.064", "Si 7.072 6.659 16.066", "Si 0.786 2.213 16.066", "Si 7.072 -0.010 16.065", "Si 3.928 4.436 16.065", "Si 3.142 2.214 16.066", "Si 9.429 6.659 16.066", "Si 3.929 7.770 17.988", "Si 7.072 3.324 17.985", "Si 6.286 7.771 17.989", "Si 9.429 3.325 17.988", "Si 6.285 1.103 17.987", "Si 3.141 5.548 17.988", "Si 3.928 1.102 17.989", "Si 10.214 5.547 17.989", "Si 3.142 2.214 19.913", "Si 9.428 6.659 19.913", "Si 7.071 6.659 19.913", "Si 0.785 2.213 19.912", "Si 7.073 -0.011 19.907", "Si 3.929 4.435 19.908", "Si -0.002 -0.008 19.908", "Si 6.284 4.438 19.904", "Si 3.931 1.101 21.834", "Si 10.217 5.545 21.834", "Si 6.282 7.773 21.836", "Si 9.426 3.327 21.834", "Si 3.926 7.770 21.830", "Si 7.070 3.324 21.824", "Si 6.287 1.101 21.829", "Si 3.143 5.548 21.830", "Si -0.002 -0.007 23.753", "Si 6.282 4.441 23.742", "Si 7.076 6.658 23.754", "Si 0.792 2.209 23.749", "Si 7.070 -0.012 23.752", "Si 3.924 4.436 23.757", "Si 3.141 2.216 23.752", "Si 9.426 6.661 23.752", "Si 3.947 7.764 25.659", "Si 7.112 3.286 25.614", "Si 6.293 7.771 25.677", "Si 9.458 3.320 25.679", "Si 6.259 1.101 25.661", "Si 3.116 5.570 25.657", "Si 3.911 1.106 25.681", "Si 10.196 5.551 25.681", "Si 3.130 2.169 27.636", "Si 9.418 6.618 27.634", "Si 7.079 6.719 27.635", "Si 0.789 2.261 27.643", "Ge 7.044 -0.025 27.613", "Ge 3.887 4.420 27.601", "Ge 0.027 0.010 27.607", "Ge 6.343 4.419 27.551", "Si 3.919 1.156 29.607", "Si 10.126 5.549 29.606", "Si 6.329 7.848 29.608", "Si 9.459 3.319 29.607", "Ge 3.921 7.818 29.650", "Ge 7.092 3.329 29.653", "Ge 6.283 1.059 29.650", "Ge 3.048 5.522 29.656", "Si -0.012 -0.031 31.652", "Si 6.295 4.383 31.699", "Ge 7.047 6.669 31.609", "Ge 0.755 2.211 31.595", "Si 7.081 0.017 31.647", "Si 3.926 4.461 31.660", "Ge 3.163 2.219 31.604", "Ge 9.455 6.666 31.604", "Si 3.900 7.774 33.592", "Si 7.065 3.300 33.630", "Ge 6.266 7.752 33.640", "Ge 9.432 3.298 33.632", "Si 6.304 1.094 33.591", "Si 3.161 5.561 33.595", "Ge 3.936 1.128 33.633", "Ge 10.221 5.572 33.633", "Si 3.132 2.194 35.615", "Si 9.418 6.639 35.615", "Si 7.083 6.679 35.615", "Si 0.797 2.232 35.617", "Ge 7.045 -0.013 35.574", "Ge 3.899 4.435 35.571", "Ge 0.021 -0.006 35.573", "Ge 6.306 4.442 35.583", "Si 3.907 1.099 37.552", "Si 10.193 5.543 37.552", "Si 6.305 7.775 37.551", "Si 9.449 3.329 37.552", "Ge 3.936 7.793 37.598", "Ge 7.080 3.346 37.604", "Ge 6.275 1.080 37.599", "Ge 3.132 5.526 37.598", "Si -0.012 -0.026 39.575", "Si 6.274 4.420 39.578", "Ge 7.046 6.659 39.530", "Ge 0.759 2.213 39.531", "Si 7.081 0.008 39.575", "Si 3.937 4.454 39.575", "Ge 3.165 2.215 39.530", "Ge 9.452 6.660 39.530", "Si 3.908 7.766 41.511", "Si 7.051 3.321 41.512", "Ge 6.276 7.749 41.556", "Ge 9.419 3.303 41.557", "Si 6.304 1.107 41.511", "Si 3.161 5.552 41.511", "Ge 3.936 1.125 41.556", "Ge 10.222 5.570 41.556", "Si 3.131 2.198 43.533", "Si 9.417 6.643 43.533", "Si 7.081 6.676 43.533", "Si 0.794 2.231 43.533", "Ge 7.046 -0.009 43.488", "Ge 3.903 4.436 43.488", "Ge 0.022 -0.008 43.488", "Ge 6.309 4.437 43.489", "Si 3.907 1.099 45.470", "Si 10.193 5.544 45.470", "Si 6.305 7.775 45.470", "Si 9.448 3.329 45.470", "Ge 3.936 7.793 45.512", "Ge 7.080 3.347 45.513", "Ge 6.275 1.081 45.513", "Ge 3.132 5.526 45.513", "Si -0.013 -0.024 47.487", "Si 6.274 4.421 47.488", "Ge 7.046 6.660 47.449", "Ge 0.759 2.215 47.449", "Si 7.081 0.007 47.487", "Si 3.938 4.453 47.487", "Ge 3.165 2.214 47.449", "Ge 9.452 6.659 47.449", "Si 3.904 7.768 49.423", "Si 7.047 3.323 49.423", "Ge 6.272 7.750 49.473", "Ge 9.416 3.304 49.473", "Si 6.307 1.106 49.423", "Si 3.164 5.551 49.423", "Ge 3.939 1.124 49.473", "Ge 10.226 5.569 49.473", "Si 3.129 2.199 51.446", "Si 9.416 6.644 51.446", "Si 7.082 6.675 51.446", "Si 0.796 2.230 51.446", "Ge 7.043 -0.005 51.405", "Ge 3.900 4.440 51.405", "Ge 0.025 -0.011 51.405", "Ge 6.311 4.434 51.405", "Si 3.883 1.110 53.399", "Si 10.169 5.556 53.399", "Si 6.329 7.764 53.399", "Si 9.472 3.318 53.399", "Ge 3.954 7.790 53.426", "Ge 7.098 3.344 53.426", "Ge 6.257 1.084 53.426", "Ge 3.114 5.530 53.426", "Li 5.507 5.514 29.612"]}, "run_times": ["r²SCAN relaxation in our DFT code, 24 runs (224 to 225 atoms): 163 to 617 s each on 16 vCPUs (AMD EPYC, Intel Xeon).", "search of the dopant's sites with the learned potential PET-MAD (224 atoms): 588 s on 16 vCPUs (Intel Xeon).", "r²SCAN relaxation in our DFT code, 10 runs (225 to 449 atoms): 225 to 654 s each on 32 vCPUs (AMD EPYC).", "r²SCAN single point in our DFT code, 17 runs (224 to 449 atoms): 219 to 491 s each on 32 vCPUs (AMD EPYC, Intel Xeon).", "HSE06 single point in our DFT code, 10 runs (224 to 225 atoms): 121 to 195 s each on 32 vCPUs (AMD EPYC).", "r²SCAN single point in our DFT code, 10 runs (224 to 225 atoms): 70 to 86 s each on 16 vCPUs (AMD EPYC, Intel Xeon).", "r²SCAN band edges of a bulk crystal in our DFT code, 4 runs (2 to 8 atoms): 4 to 18 s each on 16 vCPUs (AMD EPYC).", "HSE06 band edges of a bulk crystal in our DFT code, 2 runs (2 to 8 atoms): 6 to 24 s each on 16 vCPUs (AMD EPYC)."]}